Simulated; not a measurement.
{"formula": "PdTi4S8", "space_group": "R-3m", "property": "Bader charges", "method": {"name": "r²SCAN, with Bader's analysis of the density", "program": "our DFT code", "known_error": "In our tests on over 100 crystals, our DFT code's and VASP's mean charges of an element differed by 0.01 e in the median, and by about 0.3 e at most, in perchlorates, where our DFT code's match a calculation with all the electrons."}, "notes": ["Sites are numbered by element in the order of the structure's list, and are given only where an element's atoms differ by 0.05 e or more.", "A Bader charge is not an oxidation state: in a salt it's usually smaller, and in an alloy it also counts how the atoms share the space.", "Our own script averages the atoms' charges, and gives any maximum of the density on a bond between two like atoms of a non-metal or metalloid to those atoms.", "Electrons between the atoms, as in an electride, count as an atom's unless the density has a maximum there."], "structure": {"cell": {"a": 6.872, "c": 18.423}, "sites": [["Pd", "3a", 0, 0, 0], ["Ti", "3b", 0, 0, 0.5], ["Ti", "9d", 0.5, 0, 0.5], ["S", "6c", 0, 0, 0.243], ["S", "18h", 0.1655, 0.8345, 0.0899]], "relaxed_in": "r²SCAN", "starting_structure": "a calculated one from the Alexandria database"}, "values": {"mean_charges_e": {"Pd": 0.43, "Ti": 1.82, "S": -0.97}, "charges_of_unlike_sites_e": {"Ti1": 1.78, "Ti2": 1.84}, "mean_basin_volumes_Å3": {"Pd": 16.9, "Ti": 8.8, "S": 24.9}}, "ground_state": {"method": "r²SCAN", "program": "our DFT code", "energy_above_hull_meV_per_atom": 79, "magnetic_order": "none"}, "notes_on_the_results": {"notes": ["The remaining notes are on the crystal's structure and ground state.", "The crystal lies 79 meV per atom above another structure of this formula, one built by analogy with a form of NiTi₄S₈, in space group C2/m."]}, "run_times": {"this_property": ["Our DFT code, r²SCAN single point with Bader charges (13 atoms, 7×7×7 k-mesh): 29 s on 4 vCPUs (Intel Xeon)."]}}